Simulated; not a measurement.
{"property": "core-level binding energies and their shifts (XPS)", "surface": "amorphous Si₂N₂O with 1.7 NH₂, 3.4 OH and 3.4 NH per nm²", "species": "HfI4 (hafnium tetraiodide), adsorbed whole. Its Hf is bonded to 1 O of the surface. It accepts 1 hydrogen bond. Within the slab 1 O–H bond opened and 1 N–H bond formed.", "series": ["Core levels after adsorption of compounds of Hf on amorphous Si₂N₂O with 1.7 NH₂, 3.4 OH and 3.4 NH per nm², changing the ligands"], "slab": "The slab was cut from a glass that learned NEP potentials quenched from the melt, and that r²SCAN+rVV10 relaxed to zero stress. Its lower part is held, and the cut bonds there are capped with H. The learned PET-MAD-S 1.6 annealed both the glass and the slab's top, and r²SCAN+rVV10 then chose among several forms. Here its cell has 38 N, 18 O, 35 Si, 24 H, Hf and 4 I in all, on 1.18 nm², which makes 0.85 of the added species per nm². This is one patch of 1.2 nm² of one glass, whose sites differ from each other and from other patches'. Its top has tetrahedra that share an edge, which may be unusually reactive. The clean face is metastable, as a rearranged form of a slab of 115 atoms lies about 2.6 eV lower in r²SCAN+rVV10.", "definition": "A binding energy is the energy that takes one electron out of that atom's core shell, with the other electrons relaxed and the nuclei held, as in the main line of an X-ray photoelectron spectrum (XPS). It counts from the clean face's vacuum level, with the substrate's own lines held where they are on the clean face, as spectra are aligned in practice. A measured spectrum counts from the sample's Fermi level, and so lies several eV lower, so it's the distances between the lines here, the substrate's included, that compare with one. A shift is this line less the other, so that a positive one is a higher binding energy. Its initial-state part is the change in the depth of the shell's Kohn–Sham level without a hole, and its final-state part is the rest, which is negative where the hole is better screened. Satellites, multiplets and vibrations are left out.", "method": "Plane-wave PAW DFT in VASP 6.6.1, in r²SCAN, HSE06 and PBEsol, all on that one structure, with a cutoff of 450 eV, real-space projectors, Gaussian smearing of 0.05 eV, the Γ point, and the Coulomb kernel cut off across the vacuum. The PAW files are N_GW, O, Si_GW, H, Hf_sv_GW and I. Each energy is the difference of two self-consistent total energies, with and without the hole (ΔSCF). The hole is spherical and has no spin, and the rest of the core is frozen. The runs have no spin. The electron leaves the slab. Our own classical correction turns the thin slab, with a hole in every cell, into a thick solid with one hole. It treats the hole as a charge in a layered dielectric (after Komsa and Pasquarello, Phys. Rev. Lett. 110, 095505, 2013), whose permittivity is the slab's own answer to a field in r²SCAN. With a hole the bands' fillings are held, with few or no empty bands, so VASP's warnings of too few bands and of their order are expected. The energy is minimised until a step gains under 3 meV, or for at most 16 steps (twice, if those still gain over 30), in PBEsol from the ground state's orbitals, and then in each other functional from the last one's. That aims at the state which grows out of the ground state, though where the hole pulls an empty level down, electrons can drift into it. Charges are Bader's, from critic2, and count the hole's own. They're only a rough guide to a shift, since a hole makes its atom's basin swell, and the border between two atoms of one element moves easily. So a species' gain of Bader electrons overstates what the hole draws from the slab, most of all where its atom is bonded to the surface. A bond here is a distance within about 0.4 Å of the sum of two covalent radii.", "scale": "The calculation gives only differences, so each functional is made to match one measured line of each element, which no shift depends on: Hf 4f7/2 at 14.2 eV from the Fermi level in hafnium (as given by the X-Ray Data Booklet), with HSE06 made to match r²SCAN on HfCl4 gas instead; I 3d5/2 at 627.56 eV in HI gas (as given by Beach, 1985); O 1s at 539.9 eV in H2O gas (as given by Ozaki et al., 2016); N 1s at 405.52 eV in NH3 gas (as given by Jana and Herbert, 2023); Si 2p3/2 at 107.1 eV in SiH4 gas (our estimate from the 107.3 eV that Ozaki et al., 2016 give for Si 2p, which we take for the doublet's centre). ", "known_errors": "Our lab check was on OH, water and small molecules on oxides, half of them on TiO₂. r²SCAN missed 14 measured shifts between two lines of one element in one sample by 0.30 eV on average, or 11% of their mean size (HSE06 by 0.31 eV and PBEsol by 0.29 eV), and by 1.1 at most, and had the right sign in 14 of the 14 of 0.2 eV or more. It missed 4 distances between lines of unlike elements by 0.34 eV on average, or 0.16% (HSE06 by 0.26 eV and PBEsol by 0.53 eV), and by 0.5 at most. That met our own marks. It had no case like this one, with such a species on this sort of substrate, so these values' errors may be larger. A transition metal's own line in a compound is less sure: r²SCAN missed 6 measured shifts of Ti, Cr, Fe and Co between gases by 0.45 eV on average, or 18% (HSE06 by 0.30 eV). The scale of Hf is set in a metallic crystal, and carries over to other materials less well. On such scales r²SCAN's binding energies of gases were off from measurements by -0.1 to +0.1 eV for Sn, -1.2 to -0.3 eV for Ti, -1.1 to -0.3 eV for Cr, +0.3 to +0.4 eV for Fe and +0.2 to +0.9 eV for Co (at most 0.3%), and no other element was tested. A distance between such a line and another element's has that error too, and shifts between like compounds should be surer. On the molecules by which we chose the PAW files, r²SCAN's shifts differed on average from those of all-electron PySCF, whose whole core relaxes, by 0.04 eV for Hf (2%; 3 molecules; 0.25 eV in the final-state part alone), 0.05 eV for I (1%; 3 molecules; 0.32 eV in the final-state part alone), 0.03 eV for O (2%; 8 molecules; 0.05 eV in the final-state part alone), 0.04 eV for N (1%; 8 molecules; 0.02 eV in the final-state part alone) and 0.18 eV for Si (7%; 6 molecules; 0.11 eV in the final-state part alone). In tests on a few insulators and semiconductors, a line moved by 0.03 eV on average and 0.16 at most with the holes twice as far apart, at the same coverage (21 holes, in PBEsol); by 0.03 eV on average and 0.10 at most with a thicker slab (9 holes, in PBEsol); by 0.01 eV on average and 0.08 at most with a finer k-mesh (15 holes, in PBEsol); by 0.03 eV on average and 0.13 at most with a cutoff of 600 eV and exact projectors (9 holes, in r²SCAN). Between our thin slabs of one compound, the distance of the substrate's own lines from each other varies by up to about 0.4 eV (0.7 in SrTiO₃). No shift of a surface species from a free molecule was checked against measurements, and such a one also has the error of the face's vacuum level. The lines are for this coverage, and include the field of the species in the other cells. In three PBEsol tests outside metals, a quarter of the coverage moved a line by 0.14 to 0.37 eV, or 14 to 27% of the species' change to the vacuum level. A line also depends on its structure: bonds 0.02 Å shorter moved one molecule's Hf 4f by 0.22 eV.", "substrate": {"about": "Its own lines are of a hole on one atom near the clean slab's middle, which is only 5 Å under its outermost atoms, moved by their initial-state shifts to the mean of that element's atoms there.", "binding_energy_eV": {"Si 2p3/2": {"r²SCAN": 106.66, "HSE06": 106.7, "PBEsol": 106.46}, "N 1s": {"r²SCAN": 402.2, "HSE06": 402.26, "PBEsol": 402.29}, "O 1s": {"r²SCAN": 536.35, "HSE06": 536.32, "PBEsol": 536.35}}, "standard_deviation_of_those_atoms'_levels_in_r²SCAN_eV": {"Si": 0.25, "N": 0.28, "O": 0.31}, "electronic_permittivity_in_the_slab's_middle_in_r²SCAN": 3.3, "change_of_the_vacuum_level_from_the_clean_face's_in_r²SCAN_eV": 1.86}, "lines": [{"line": "Hf 4f7/2", "atom": "Hf1", "which_is": "Hf in HfI4, bonded to 4 I, and to O of the surface", "atoms_like_it_with_itself": 1, "bond_lengths_ang": {"I": [2.74, 2.75, 2.75, 2.81], "surface O": [2.03]}, "height_over_the_clean_face's_outermost_heavy_atom_ang": 1.7, "binding_energy_eV": {"r²SCAN": 21.08, "HSE06": 21.12, "PBEsol": 20.74}, "shifts": [{"from": "free HfI4's Hf bonded to 4 I", "eV": {"r²SCAN": -2.21, "HSE06": -2.22, "PBEsol": -2.22}, "initial-state_part_in_r²SCAN_eV": -1.48, "final-state_part_in_r²SCAN_eV": -0.73}], "in_r²SCAN": {"bader_charge_without_and_with_the_hole_e": [2.14, 1.93], "species'_gain_of_bader_electrons_with_the_hole": 0.19, "correction_for_the_hole's_images_already_included_eV": 3.15}}, {"line": "I 3d5/2", "atom": "I2", "which_is": "I in HfI4, bonded to Hf", "atoms_like_it_with_itself": 1, "bond_lengths_ang": {"Hf": [2.75]}, "height_over_the_clean_face's_outermost_heavy_atom_ang": 4.3, "binding_energy_eV": {"r²SCAN": 623.07, "HSE06": 623.1, "PBEsol": 623.17}, "shifts": [{"from": "free HfI4's I bonded to Hf", "eV": {"r²SCAN": -3.23, "HSE06": -3.24, "PBEsol": -3.14}, "initial-state_part_in_r²SCAN_eV": -2.4, "final-state_part_in_r²SCAN_eV": -0.83}], "in_r²SCAN": {"bader_charge_without_and_with_the_hole_e": [-0.56, 0.12], "species'_gain_of_bader_electrons_with_the_hole": 0.14, "correction_for_the_hole's_images_already_included_eV": 3.29}}, {"line": "I 3d5/2", "atom": "I3", "which_is": "I in HfI4, bonded to Hf", "atoms_like_it_with_itself": 3, "bond_lengths_ang": {"Hf": [2.81]}, "hydrogen_bonds": ["accepted from N, 2.93 Å from the H"], "height_over_the_clean_face's_outermost_heavy_atom_ang": 1.0, "binding_energy_eV": {"r²SCAN": 623.78, "HSE06": 623.79, "PBEsol": 623.82}, "shifts": [{"from": "free HfI4's I bonded to Hf", "eV": {"r²SCAN": -2.52, "HSE06": -2.55, "PBEsol": -2.5}, "initial-state_part_in_r²SCAN_eV": -1.68, "final-state_part_in_r²SCAN_eV": -0.84}], "in_r²SCAN": {"bader_charge_without_and_with_the_hole_e": [-0.58, 0.08], "species'_gain_of_bader_electrons_with_the_hole": 0.11, "range_of_the_like_atoms'_initial-state_shifts_from_this_one_eV": [-0.04, 0.05], "correction_for_the_hole's_images_already_included_eV": 3.07}}, {"line": "O 1s", "atom": "O4", "which_is": "surface O bonded to Si, and to Hf of the species", "atoms_like_it_with_itself": 1, "bond_lengths_ang": {"Si": [1.61], "species Hf": [2.03]}, "hydrogen_bonds": ["accepted from N, 1.88 Å from the H"], "height_over_the_clean_face's_outermost_heavy_atom_ang": -0.3, "binding_energy_eV": {"r²SCAN": 535.32, "HSE06": 535.31, "PBEsol": 535.41}, "shifts": [{"from": "the substrate's own line", "eV": {"r²SCAN": -1.03, "HSE06": -1.0, "PBEsol": -0.94}, "initial-state_part_in_r²SCAN_eV": -0.53, "final-state_part_in_r²SCAN_eV": -0.5}], "in_r²SCAN": {"bader_charge_without_and_with_the_hole_e": [-1.5, -0.88], "correction_for_the_hole's_images_already_included_eV": 2.99}}, {"line": "N 1s", "atom": "N5", "which_is": "surface N bonded to H and 3 Si", "atoms_like_it_with_itself": 1, "bond_lengths_ang": {"H": [1.04], "Si": [1.83, 1.83, 1.89]}, "hydrogen_bonds": ["donated to O, 1.88 Å from the H"], "height_over_the_clean_face's_outermost_heavy_atom_ang": -2.0, "binding_energy_eV": {"r²SCAN": 403.92, "HSE06": 404.01, "PBEsol": 403.89}, "shifts": [{"from": "the substrate's own line", "eV": {"r²SCAN": 1.72, "HSE06": 1.74, "PBEsol": 1.6}, "initial-state_part_in_r²SCAN_eV": 1.64, "final-state_part_in_r²SCAN_eV": 0.08}], "in_r²SCAN": {"bader_charge_without_and_with_the_hole_e": [-2.08, -1.65], "correction_for_the_hole's_images_already_included_eV": 2.84}}], "agreement_of_the_functionals": {"shifts_whose_sign_they_agree_on": 5, "shifts_whose_sign_they_disagree_on": 0, "their_mean_span": "0.08 eV, or 4% of the shifts' mean size"}, "clean_face's_top_atoms'_binding_energies_in_r²SCAN_eV": ["O bonded to H and Si, 1.0 Å deep: 537.09", "O bonded to H and Si, 0.4 Å deep: 537.96", "N bonded to H and 2 Si, 1.9 Å deep: 402.54", "N bonded to H and 2 Si, 1.5 Å deep: 403.23", "N bonded to 2 H and Si, 0.0 Å deep: 403.89", "N bonded to 3 Si, 2.8 Å deep: 402.23", "O bonded to 2 Si, 2.8 Å deep: 536.64"], "structure": {"about": "In Å, with z along the outward normal. The atoms with lines are numbered, and the rest of the species and the slab's nearest atoms follow.", "cell_ang": [[10.922, 0.0, 0.0], [0.068, 10.791, 0.0], [0.0, 0.0, 26.0]], "atoms": ["Hf1 0.00 0.00 0.00", "I2 0.57 0.36 2.66", "I3 2.24 1.58 -0.66", "O4 -0.26 -0.05 -2.01", "N5 1.33 -1.70 -3.71", "I 0.20 -2.73 0.12", "I -2.48 1.15 0.22", "H 0.84 -1.30 -2.89", "Si -0.80 0.88 -3.21", "Si 0.65 -0.75 -5.12", "Si 3.11 -1.76 -3.31", "Si 0.18 -3.07 -4.33", "N -0.55 -1.91 -5.39", "O 3.56 -3.06 -4.15", "O 0.17 0.67 -4.57", "N -2.41 0.42 -3.60", "H -2.75 -0.40 -3.12", "O 1.67 -0.86 -6.32", "O 3.75 -0.36 -3.79", "N -0.67 2.55 -2.95", "N 1.23 -4.24 -5.00", "H -0.82 2.81 -1.98", "H 5.02 0.93 -1.34", "N 3.46 -2.01 -1.69", "N -1.03 -3.48 -3.23", "H -0.81 -4.03 -2.41", "H 3.38 -1.25 -1.03", "H 6.44 1.33 -2.13", "Si 2.91 -3.97 -5.34", "H 1.26 3.37 -3.27", "H 3.21 -2.89 -1.25"]}, "run_times": ["the ground state of a slab in VASP, in PBEsol and then r²SCAN and then HSE06, with its answer to a field (120 atoms): 1,285 s on 16 vCPUs (Intel Xeon).", "a core hole of a slab in VASP, in PBEsol and then r²SCAN and then HSE06, 5 runs (120 atoms): 602 to 760 s each on 16 vCPUs (AMD EPYC, Intel Xeon)."]}